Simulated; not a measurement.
{"series": "W through openings in monolayer h-BN", "what_changes": "the opening", "about": "These values are gathered from the members' own records, and the series may have further members that aren't given here. A pair of members is compared in the methods that have both. The methods disagree on it if two put it in opposite orders, each by more than any stated margin, and it's otherwise too close to tell if one is within that margin. Signs are counted likewise. A percentage is null where the mean size is within the margin. Agreement between methods doesn't show that they're right.", "quantities": [{"quantity": "the barrier for one neutral atom to pass through, from where it lands on the upper face (0 where it falls into the opening; a low one can hide a deep trap, as it leaves out the energy to get away), in eV", "methods_and_checks": ["Plane-wave PAW DFT in our DFT code, on a neutral, free-standing sheet. r²SCAN+rVV10 (in TaS₂ and NbS₂, rev-vdW-DF2) relaxed the minima and paths, which the learned potential PET-MAD-S 1.6 proposed, and the other functionals are single points at its structures. The barriers are unchecked, as we found no measured one for a metal's passage through a known opening. Against related measurements, mostly on supported sheets or bulk crystals, r²SCAN+rVV10 missed two of our marks. Taking a top under the free atom's energy plus 0.3 eV as passable, it gave 4 of 5 reported outcomes (3 of them inferred with DFT's help), but not the only one that was blocked, Au at bilayer silica. For K on graphene it gave a binding 46% (0.46 eV) stronger, and a height just over 7% lower, than those on graphite, against marks of 25% and 7%. It met our marks on 6 bond lengths in graphene's holes (1.2% off on average; 4 are EXAFS fits of N-doped carbon powders) and on adatoms' sites and magnetism (5 of 6 right, but not Co's site). The search can miss a lower path or minimum. A second one, with other random starts and twice the effort, moved 5 of 58 random cases' barriers by over 0.1 eV: one down by 0.4 eV (53%), and four up by 8 to 14%. Another learned potential led DFT to a barrier over 0.1 eV lower in 2 of 27 (by 4 to 5%), and to such a deeper minimum in 1 of 28 (by 7% of its binding). Cells about twice as large moved 10 barriers by 0.05 eV on average (1.5% of their mean, but 45% of the smallest), and their binding energies by up to 7%, though the cases that depend most on the k-mesh weren't among them. In 4 cases VASP, on the same structures, differed by up to 0.02 eV in the barrier (at most 8%) and up to 0.13 eV in the binding energy (29% of that one)."], "members": [{"member": "a 21.8° tilt boundary of pentagons and heptagons, with B–B bonds", "note": "In r²SCAN+rVV10 the cell's moment is 6 μB at the upper landing and 0 at the top, so the barrier assumes that the spin changes freely on the way.", "r²SCAN+rVV10": 1.65, "HSE06+rVV10": 1.84, "rev-vdW-DF2": 0.99, "RPBE": 1.31}, {"member": "a 21.8° tilt boundary of pentagons and heptagons, with N–N bonds", "note": "A trap lies on the path, out of which the atom has to climb about 3.2 eV in r²SCAN+rVV10, more than the barrier from above. On the way from below the atom meets a trap, out of which it has to climb about 3.4 eV in r²SCAN+rVV10, more than the barrier from that side. The highest hop stays outside the sheet, on one face, so the crossing itself is easier than the barrier. In r²SCAN+rVV10 the cell's moment is 6 μB at the upper landing and 4 at the top, so the barrier assumes that the spin changes freely on the way.", "r²SCAN+rVV10": 0.76, "HSE06+rVV10": 1.0, "rev-vdW-DF2": 0.39, "RPBE": 0.59}, {"member": "no defect", "note": "In r²SCAN+rVV10 the cell's moment is 6 μB at the upper landing and 0 at the top, so the barrier assumes that the spin changes freely on the way.", "r²SCAN+rVV10": 4.38, "HSE06+rVV10": 4.7, "rev-vdW-DF2": 3.53, "RPBE": 3.78}, {"member": "a single B vacancy", "note": "In r²SCAN+rVV10 the cell's moment is 3 μB at the upper landing and 1 at the top, so the barrier assumes that the spin changes freely on the way. In r²SCAN+rVV10 the opening holds the atom 10.1 eV more tightly than the perfect sheet does, so getting away costs more than passing.", "r²SCAN+rVV10": 1.48, "HSE06+rVV10": 1.48, "rev-vdW-DF2": 1.24, "RPBE": 1.54}, {"member": "a single B vacancy whose 3 rim atoms are replaced by O", "note": "A trap lies on the path, out of which the atom has to climb about 3.4 eV in r²SCAN+rVV10, more than the barrier from above. In r²SCAN+rVV10 the cell's moment is 6 μB at the upper landing and 2 at the top, so the barrier assumes that the spin changes freely on the way. The top is a crossing of two electronic states, and not a smooth saddle. Other functionals would put that crossing elsewhere, so their single points there are probably too low.", "r²SCAN+rVV10": 2.22, "HSE06+rVV10": 2.35, "rev-vdW-DF2": 1.74, "RPBE": 2.17}, {"member": "a single N vacancy", "note": "In r²SCAN+rVV10 the cell's moment is 3 μB at the upper landing and 1 at the top, so the barrier assumes that the spin changes freely on the way. In r²SCAN+rVV10 the opening holds the atom 4.3 eV more tightly than the perfect sheet does, so getting away costs more than passing.", "r²SCAN+rVV10": 2.65, "HSE06+rVV10": 2.75, "rev-vdW-DF2": 2.57, "RPBE": 2.74}, {"member": "a divacancy", "note": "In r²SCAN+rVV10 the cell's moment is 2 μB at the upper landing and 0 at the top, so the barrier assumes that the spin changes freely on the way. In r²SCAN+rVV10 the opening holds the atom 8.8 eV more tightly than the perfect sheet does, so getting away costs more than passing.", "r²SCAN+rVV10": 1.02, "HSE06+rVV10": 1.11, "rev-vdW-DF2": 0.89, "RPBE": 0.94}, {"member": "a four-atom hole (one B and its three neighbours)", "note": "From above the atom relaxes as far as it does from below, so no barrier was found on the way in. What holds it back is the depth of its minimum. In r²SCAN+rVV10 the opening holds the atom 3.1 eV more tightly than the perfect sheet does, so getting away costs more than passing.", "r²SCAN+rVV10": 0.0}, {"member": "a four-atom hole (one N and its three neighbours)", "note": "A negative barrier means that those single points put the top's structure under the landing's, so that they show no barrier at that structure. In r²SCAN+rVV10 the opening holds the atom 11.6 eV more tightly than the perfect sheet does, so getting away costs more than passing.", "r²SCAN+rVV10": 0.05, "HSE06+rVV10": 0.07, "rev-vdW-DF2": -0.07, "RPBE": 0.01}, {"member": "a four-atom hole (one N and its three neighbours) whose 6 rim atoms are replaced by O", "note": "In r²SCAN+rVV10 the cell's moment is 6 μB at the upper landing and 4 at the top, so the barrier assumes that the spin changes freely on the way.", "r²SCAN+rVV10": 1.46, "HSE06+rVV10": 1.31, "rev-vdW-DF2": 1.08, "RPBE": 1.67}, {"member": "a four-atom hole (one N and its three neighbours) whose 6 rim atoms each carry one H", "note": "In r²SCAN+rVV10 the cell's moment is 6 μB at the upper landing and 2 at the top, so the barrier assumes that the spin changes freely on the way.", "r²SCAN+rVV10": 1.23, "HSE06+rVV10": 1.31, "rev-vdW-DF2": 0.68, "RPBE": 1.18}, {"member": "a six-atom hole (one ring)", "note": "From above the atom relaxes as far as it does from below, so no barrier was found on the way in. What holds it back is the depth of its minimum. In r²SCAN+rVV10 the opening holds the atom 6.4 eV more tightly than the perfect sheet does, so getting away costs more than passing.", "r²SCAN+rVV10": 0.0}, {"member": "a six-atom hole (one ring) whose 6 rim atoms each carry one H", "note": "A trap lies on the path, out of which the atom has to climb about 3.1 eV in r²SCAN+rVV10, more than the barrier from above. In r²SCAN+rVV10 the cell's moment is 6 μB at the upper landing and 4 at the top, so the barrier assumes that the spin changes freely on the way. The top is a crossing of two electronic states, and not a smooth saddle. Other functionals would put that crossing elsewhere, so their single points there are probably too low.", "r²SCAN+rVV10": 0.28, "HSE06+rVV10": 0.28, "rev-vdW-DF2": 0.07, "RPBE": 0.22}], "agreement": {"margin": 0.1, "all methods": {"on_each_member's_sign": {"agree": 9, "disagree": 0, "too_close_to_tell": 2}, "on_each_pair's_order": {"agree": 49, "disagree": 4, "too_close_to_tell": 2}}, "HSE06+rVV10 against r²SCAN+rVV10": {"on_each_member's_sign": {"agree": 10, "disagree": 0, "too_close_to_tell": 1}, "on_each_pair's_order": {"agree": 53, "disagree": 0, "too_close_to_tell": 2}, "mean_difference": 0.0927, "mean_absolute_difference_as_percent_of_the_mean_size": 7.7, "mean_absolute_difference_in_changes_between_members_as_percent_of_their_mean_size": 11.1}, "rev-vdW-DF2 against r²SCAN+rVV10": {"on_each_member's_sign": {"agree": 9, "disagree": 0, "too_close_to_tell": 2}, "on_each_pair's_order": {"agree": 50, "disagree": 2, "too_close_to_tell": 3}, "mean_difference": -0.37, "mean_absolute_difference_as_percent_of_the_mean_size": 23.7, "mean_absolute_difference_in_changes_between_members_as_percent_of_their_mean_size": 21.5}, "RPBE against r²SCAN+rVV10": {"on_each_member's_sign": {"agree": 10, "disagree": 0, "too_close_to_tell": 1}, "on_each_pair's_order": {"agree": 52, "disagree": 2, "too_close_to_tell": 1}, "mean_difference": -0.0936, "mean_absolute_difference_as_percent_of_the_mean_size": 10.2, "mean_absolute_difference_in_changes_between_members_as_percent_of_their_mean_size": 17.7}}}, {"quantity": "the atom's binding energy in the deepest minimum that was found at the opening with the sheet's atoms in their places, from the free atom (positive where it binds), in eV", "methods_and_checks": ["Plane-wave PAW DFT in our DFT code, on a neutral, free-standing sheet. r²SCAN+rVV10 (in TaS₂ and NbS₂, rev-vdW-DF2) relaxed the minima and paths, which the learned potential PET-MAD-S 1.6 proposed, and the other functionals are single points at its structures. The barriers are unchecked, as we found no measured one for a metal's passage through a known opening. Against related measurements, mostly on supported sheets or bulk crystals, r²SCAN+rVV10 missed two of our marks. Taking a top under the free atom's energy plus 0.3 eV as passable, it gave 4 of 5 reported outcomes (3 of them inferred with DFT's help), but not the only one that was blocked, Au at bilayer silica. For K on graphene it gave a binding 46% (0.46 eV) stronger, and a height just over 7% lower, than those on graphite, against marks of 25% and 7%. It met our marks on 6 bond lengths in graphene's holes (1.2% off on average; 4 are EXAFS fits of N-doped carbon powders) and on adatoms' sites and magnetism (5 of 6 right, but not Co's site). The search can miss a lower path or minimum. A second one, with other random starts and twice the effort, moved 5 of 58 random cases' barriers by over 0.1 eV: one down by 0.4 eV (53%), and four up by 8 to 14%. Another learned potential led DFT to a barrier over 0.1 eV lower in 2 of 27 (by 4 to 5%), and to such a deeper minimum in 1 of 28 (by 7% of its binding). Cells about twice as large moved 10 barriers by 0.05 eV on average (1.5% of their mean, but 45% of the smallest), and their binding energies by up to 7%, though the cases that depend most on the k-mesh weren't among them. In 4 cases VASP, on the same structures, differed by up to 0.02 eV in the barrier (at most 8%) and up to 0.13 eV in the binding energy (29% of that one)."], "members": [{"member": "a 21.8° tilt boundary of pentagons and heptagons, with B–B bonds", "r²SCAN+rVV10": 0.96, "HSE06+rVV10": 0.9, "rev-vdW-DF2": 1.03, "RPBE": 0.57}, {"member": "a 21.8° tilt boundary of pentagons and heptagons, with N–N bonds", "note": "In its deepest minimum the guest has opened a bond of the sheet, and pushed one N 1.6 Å from its site. That minimum still counts, as each atom keeps at least half of its bonds.", "r²SCAN+rVV10": 3.06, "HSE06+rVV10": 2.63, "rev-vdW-DF2": 3.51, "RPBE": 3.02}, {"member": "no defect", "r²SCAN+rVV10": 0.34, "HSE06+rVV10": 0.32, "rev-vdW-DF2": 0.35, "RPBE": -0.12}, {"member": "a single B vacancy", "r²SCAN+rVV10": 10.47, "HSE06+rVV10": 10.74, "rev-vdW-DF2": 10.79, "RPBE": 9.85}, {"member": "a single B vacancy whose 3 rim atoms are replaced by O", "note": "In r²SCAN+rVV10 a minimum with an atom of the sheet out of its place lies 1.21 eV deeper. The top is a crossing of two electronic states, and not a smooth saddle. Other functionals would put that crossing elsewhere, so their single points there are probably too low.", "r²SCAN+rVV10": 0.36, "HSE06+rVV10": 0.3, "rev-vdW-DF2": 0.33, "RPBE": -0.18}, {"member": "a single N vacancy", "r²SCAN+rVV10": 4.69, "HSE06+rVV10": 4.73, "rev-vdW-DF2": 4.96, "RPBE": 4.11}, {"member": "a divacancy", "r²SCAN+rVV10": 9.11, "HSE06+rVV10": 9.3, "rev-vdW-DF2": 9.3, "RPBE": 8.19}, {"member": "a four-atom hole (one B and its three neighbours)", "r²SCAN+rVV10": 3.46, "HSE06+rVV10": 3.57, "rev-vdW-DF2": 3.52, "RPBE": 2.54}, {"member": "a four-atom hole (one N and its three neighbours)", "r²SCAN+rVV10": 11.95, "HSE06+rVV10": 11.71, "rev-vdW-DF2": 11.46, "RPBE": 10.19}, {"member": "a four-atom hole (one N and its three neighbours) whose 6 rim atoms are replaced by O", "r²SCAN+rVV10": 0.45, "HSE06+rVV10": 0.35, "rev-vdW-DF2": 0.38, "RPBE": -0.18}, {"member": "a four-atom hole (one N and its three neighbours) whose 6 rim atoms each carry one H", "r²SCAN+rVV10": 0.41, "HSE06+rVV10": 0.37, "rev-vdW-DF2": 0.41, "RPBE": -0.09}, {"member": "a six-atom hole (one ring)", "r²SCAN+rVV10": 6.77, "HSE06+rVV10": 6.68, "rev-vdW-DF2": 7.04, "RPBE": 6.37}, {"member": "a six-atom hole (one ring) whose 6 rim atoms each carry one H", "note": "In r²SCAN+rVV10 a minimum with an atom of the sheet out of its place lies 2.77 eV deeper. The top is a crossing of two electronic states, and not a smooth saddle. Other functionals would put that crossing elsewhere, so their single points there are probably too low.", "r²SCAN+rVV10": 0.48, "HSE06+rVV10": 0.42, "rev-vdW-DF2": 0.47, "RPBE": 0.01}], "agreement": {"margin": 0.1, "all methods": {"on_each_member's_sign": {"agree": 8, "disagree": 3, "too_close_to_tell": 2}, "on_each_pair's_order": {"agree": 68, "disagree": 1, "too_close_to_tell": 9}}, "HSE06+rVV10 against r²SCAN+rVV10": {"on_each_member's_sign": {"agree": 13, "disagree": 0}, "on_each_pair's_order": {"agree": 69, "disagree": 0, "too_close_to_tell": 9}, "mean_difference": -0.0377, "mean_absolute_difference_as_percent_of_the_mean_size": 3.3, "mean_absolute_difference_in_changes_between_members_as_percent_of_their_mean_size": 4.2}, "rev-vdW-DF2 against r²SCAN+rVV10": {"on_each_member's_sign": {"agree": 13, "disagree": 0}, "on_each_pair's_order": {"agree": 69, "disagree": 0, "too_close_to_tell": 9}, "mean_difference": 0.08, "mean_absolute_difference_as_percent_of_the_mean_size": 4.3, "mean_absolute_difference_in_changes_between_members_as_percent_of_their_mean_size": 5.4}, "RPBE against r²SCAN+rVV10": {"on_each_member's_sign": {"agree": 8, "disagree": 3, "too_close_to_tell": 2}, "on_each_pair's_order": {"agree": 69, "disagree": 1, "too_close_to_tell": 8}, "mean_difference": -0.633, "mean_absolute_difference_as_percent_of_the_mean_size": 15.7, "mean_absolute_difference_in_changes_between_members_as_percent_of_their_mean_size": 8.6}}}]}